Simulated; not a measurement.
{"formula": "Ag8TiSe6", "space_group": "Pmn2_1", "property": "relaxed structure and formation energy", "method": {"name": "r²SCAN", "program": "dft", "known_error": "On compounds other than oxides and halides in our tests, it missed measured formation enthalpies by 0.06 eV per atom and volumes by 1.6% on average. Its competing phases and elements may have used any of our builds. Put on one zero, their energies agreed within 0.13 meV per atom in nine of ten, but about one magnetic run in fifty ended in another state."}, "notes": ["A learned potential took the relaxation's first steps, and DFT finished it. No distortion of lower symmetry was looked for, except any that an order of spins or orbitals brings, so the crystal may be unstable against one.", "The hull is built from a list of measured and predicted phases of these elements, in the same method. Most of those were relaxed by a learned potential and then loosely by DFT, which in a few left the potential's cell as it was.", "In our tests the cohesive energies of 22 transition metals missed by 0.4 eV per atom on average, and a compound carries its elements' errors in proportion.", "A label such as Ag1 counts that element's sites, in the structure's order.", "The formation energy is relative to fcc Ag, ω-Ti (lower in r²SCAN than its usual form) and trigonal Se.", "Our list of phases has no other structure of this formula, so none was compared.", "r²SCAN puts Cu's and Ag's filled d levels too high, so such a compound's gap is typically 0.6 to 1.1 eV too narrow, and can close."], "values": {"formation_energy_eV_per_atom": -0.355, "energy_above_hull_meV_per_atom": 10, "cohesive_energy_eV_per_atom": 3.21, "band_gap_eV": 0.87, "gap_is_direct": true, "least_direct_gap_eV": 0.87, "density_g_per_cm3": 6.81, "volume_Å3_per_atom": 22.5, "magnetic_order": "none", "dimensions_of_bonding": 3, "is_polar": true, "nearest_neighbours_Å": {"Ti–Se": 2.4, "Ag–Se": 2.56}, "neighbours": {"Ag1": "4 Se (1 at 2.63, 1 at 2.69 and 2 at 2.73 Å) and 2 Ag at 2.99 Å [AgSe₄, with angles of 94, 105, 107 and 133°]", "Ag2": "3 Se (1 at 2.56, 1 at 2.63 and 1 at 3.18 Å, the nearest two 163° apart) and 6 Ag (2 at 2.96, 2 at 2.98 and 2 at 3.08 Å)", "Ag3": "3 Se (1 at 2.65, 1 at 2.70 and 1 at 2.79 Å) and 5 Ag at 2.98 to 3.13 Å", "Ag4": "4 Se at 2.64 to 2.93 Å and 5 Ag at 2.96 to 3.39 Å", "Ag5": "5 Se (3 at 2.56 to 2.80 and 2 at 3.37 to 3.42 Å) and 4 Ag at 3.08 to 3.24 Å", "Ti": "4 Se (3 at 2.40 and 1 at 2.41 Å) [TiSe₄ tetrahedron, angles 101 to 115°]", "Se1": "1 Ti at 2.40 Å and 5 Ag (1 at 2.56, 2 at 2.79 and 2 at 3.37 Å)", "Se2": "8 Ag (6 at 2.63 to 2.72 and 2 at 3.42 Å)", "Se3": "1 Ti at 2.41 Å and 5 Ag (2 at 2.63, 2 at 2.93 and 1 at 3.18 Å)", "Se4": "5 Ag (2 at 2.56, 1 at 2.63 and 2 at 2.64 Å)", "Se5": "1 Ti at 2.40 Å and 4 Ag at 2.65 to 2.81 Å"}, "shortest_distances_of_other_pairs_Å": {"Ag–Ti": 3.41}, "lowest_mixture_of_other_formulas": [{"formula": "Ag2Se", "space_group": "P2_12_12_1", "share_of_atoms": 0.8, "formation_energy_eV_per_atom": -0.132, "structure_is_from": "the Materials Project"}, {"formula": "TiSe2", "space_group": "P-3m1", "share_of_atoms": 0.2, "formation_energy_eV_per_atom": -1.297, "structure_is_from": "the Materials Project"}], "energy_above_that_mixture_meV_per_atom": 10}, "structure": {"cell": {"a": 8.031, "b": 7.725, "c": 10.881}, "sites": [["Ag", "2a", 0, 0.1207, 0], ["Ag", "2a", 0, 0.2021, 0.4307], ["Ag", "4b", 0.1885, 0.0306, 0.2286], ["Ag", "4b", 0.2113, 0.6124, 0.8246], ["Ag", "4b", 0.2279, 0.6661, 0.1061], ["Ti", "2a", 0, 0.7651, 0.4751], ["Se", "2a", 0, 0.0019, 0.6182], ["Se", "2a", 0, 0.3181, 0.2033], ["Se", "2a", 0, 0.5223, 0.6143], ["Se", "2a", 0, 0.7835, 0.9649], ["Se", "4b", 0.2486, 0.2535, 0.8569]], "relaxed_in": "r²SCAN", "before_relaxation": {"source": "a calculated one from the Alexandria database", "space_group": "Pmn2_1", "cell": {"a": 8.102, "b": 7.777, "c": 10.977}, "sites": [["Ag", "2a", 0, 0.1171, 0], ["Ag", "2a", 0, 0.2035, 0.434], ["Ag", "4b", 0.1885, 0.0275, 0.2316], ["Ag", "4b", 0.2092, 0.6113, 0.8229], ["Ag", "4b", 0.2271, 0.6635, 0.1109], ["Ti", "2a", 0, 0.7701, 0.4749], ["Se", "2a", 0, 0.003, 0.6213], ["Se", "2a", 0, 0.3137, 0.2052], ["Se", "2a", 0, 0.5251, 0.6126], ["Se", "2a", 0, 0.7782, 0.9678], ["Se", "4b", 0.2468, 0.2544, 0.8597]]}}, "notes_on_the_results": {"notes": ["Through its 3 to 5 Se, each Ag shares a face with 0 to 1 Ag, edges with 0 to 4 Ag, and corners with 11 to 17 Ag (Ag–Se–Ag 67 to 168°) and 2 to 3 Ti. Through its 4 Se, Ti shares corners with 18 Ag.", "No moments survive from a start with parallel spins.", "The band gap is direct, at Γ. The valence bands are as high at a point near k = (0.33, 0, 0.33), to within 0.01 eV. Here k is in the reciprocal axes of the conventional cell."]}, "run_times": {"relaxation_and_ground_state": ["The learned potential PET-MAD, first guess at the structure, which DFT may not use (30 atoms): 13 s on 4 vCPUs (AMD EPYC).", "r²SCAN single point, 3 runs (30 atoms): from 27 s (3×3×3 k-mesh, spin-polarised) to 30 s (72 k-points) on 16 vCPUs (AMD EPYC), summing to 87 s.", "r²SCAN relaxation (30 atoms, 36 k-points, 5 steps): 40 s on 16 vCPUs (AMD EPYC).", "r²SCAN single point with band energies, 3 runs (30 atoms, 36 k-points): from 24 s (bands at 10 k-points) to 62 s (bands at 73 k-points) on 16 vCPUs (AMD EPYC), summing to 2.0 min.", "Together these used 68 vCPU-minutes."]}}